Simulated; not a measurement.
{"formula": "Dy3AgGeS7", "space_group": "P6_3", "property": "point defect", "of": {"defect": "Sr on Ag's site"}, "method": {"name": "HSE06 supercell at one k-point, with the atoms held where r²SCAN left them after a search in PBEsol, and corrected for its size", "program": "VASP 6.6.1, with our DFT code for the band gap and the permittivities, and pydefect 0.10.1 for the correction"}, "notes": ["Charges from +1 to −1 were calculated, in a supercell of 48 atoms whose images lie 10.0 Å apart. There, at one mean-value k-point, away from Γ, VASP relaxed eleven defect structures with PBEsol, and then, with r²SCAN, the best at each charge that the defect held. A relaxation stops, often at its first step in the second functional, once it is predicted to gain under 4 meV more in the first or 8 meV in the second, and that gain is counted. One that runs out of steps may have up to 50 meV left. The size correction (after Kumagai and Oba) uses a static permittivity of 15.8 to 16.3 by axis.", "This Sr has its usual valence at a charge of +1, so at −1 the last electrons may be trapped on the host's atoms beside it. Only the nearest neighbours are listed, so longer bonds may be left out.", "The remaining notes are on the crystal's structure and ground state.", "Dy is calculated as trivalent, with its 4f electrons held in the core, so their moment and levels are left out. Its PAW file is pslibrary's, regenerated with an added f projector that was set by agreement with VASP.", "r²SCAN puts Cu's and Ag's filled d levels too high, so such a compound's gap is typically 0.6 to 1.1 eV too narrow, and can close."], "caution": "Some of these results are doubtful; see the notes after them.", "structure": {"cell": {"a": 9.981, "c": 5.774}, "sites": [["Ag", "2a", 0, 0, 0], ["Dy", "6c", 0.1332, 0.361, 0.3978], ["Ge", "2b", "1/3", "2/3", 0.813], ["S", "2b", "1/3", "2/3", 0.1919], ["S", "6c", 0.107, 0.275, 0.9366], ["S", "6c", 0.1016, 0.5807, 0.6514]], "relaxed_in": "r²SCAN", "starting_structure": "a guess, made by putting other elements into another crystal's structure, and relaxing or resizing it with learned potentials"}, "values": {"host_band_gap_eV": 2.92, "stable_charges": [1, -1], "transition_levels": [{"charges": "+1/-1", "above_valence_band_eV": 2.41, "below_conduction_band_eV": 0.52}]}, "ground_state": {"method": "r²SCAN", "program": "our DFT code", "energy_above_hull_meV_per_atom": 10, "magnetic_order_without_4f_moments": "none"}, "notes_on_the_results": {"notes": ["VASP then ran HSE06 on three of the defect's structures and on the perfect cell, with the atoms held. Those are the states that were stable in r²SCAN or might become so, and the hybrid hasn't tested any other charge. The valence-band top is the perfect cell's highest level, moved by r²SCAN's step from its k-point to the true top, and the gap of 2.9 eV is HSE06's by our DFT code. The 4f electrons of Dy are held in the core, so any band edge, level or trapping that they would bring is left out.", "As the Fermi level rises through the gap, the defect's charge goes from +1 to −1. (+1/−1) lies 2.41 eV above the valence-band top and 0.52 eV below the conduction-band bottom. It takes more than one electron at once (negative U), and there the charge 0 lies 0.22 eV higher.", "Counting from the valence-band top, the study from r²SCAN's energies, in the same gap, has (+1/−1) at 2.39 eV.", "At a charge of +1, it has 6 S at 2.74 to 2.85 Å and 2 Ag at 2.98 to 3.17 Å, where Ag had 3 S at 2.42 Å and 2 Ag at 2.89 Å, and lies 0.9 Å off the site, and 2 Ag atoms have moved 0.8 to 1.0 Å off their sites. At a charge of −1, it has 6 S at 2.74 to 2.84 Å and 2 Ag at 3.01 to 3.11 Å, where Ag had 3 S at 2.42 Å and 2 Ag at 2.89 Å, and lies 0.9 Å off the site, and 2 Ag atoms have moved 0.9 to 1.1 Å off their sites.", "HSE06 often makes so wide a gap too narrow, by a few tenths of an eV or, in the widest, by over 2 eV, so levels may lie further from one edge or both than is given, and one just inside the true gap may be missed."], "on_the_method": {"known_error": "Twenty donors' levels were 0.13 eV from measured ones on average, but the eight deeper than 0.1 eV were 0.3 off and the worst 1.2."}}, "run_times": {"this_property": ["Our DFT code, r²SCAN single point (24 atoms, 36 k-points): 14 s on 4 vCPUs (AMD EPYC).", "Our DFT code, HSE06 single point with band energies (24 atoms, 36 k-points, bands at 4 k-points): 11 min on 16 vCPUs (Intel Xeon).", "Our DFT code, r²SCAN single point with band energies (24 atoms, 45 k-points, bands at 4 k-points): 22 s on 4 vCPUs (AMD EPYC).", "Our DFT code, r²SCAN DFPT Γ-point phonons, permittivity and Born charges with their ground state (24 atoms, 45 k-points, 288-point k-mesh for the field's response in a reduced basis): 26 min on 16 vCPUs (Intel Xeon).", "pydefect, finite-size charge corrections, 12 runs: 2 to 3 s each on 4 vCPUs (AMD EPYC), summing to 30 s.", "Its runs, timed or not, include those on the perfect crystal, and the semilocal search for the defect's structures."]}}